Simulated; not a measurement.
{"formula": "(VO)2F4·3H2O", "space_group": "C2/c", "property": "altermagnetism and spin splitting", "method": {"name": "r²SCAN+U+rVV10 (U = 1 eV on V)", "program": "dft", "known_error": "Its classing of a given order agreed with a second analysis for all 137 antiferromagnets in our tests, and r²SCAN overstated the largest splitting by 40% in the one metal that we set against photoemission (Yang et al., arXiv:2405.12575)."}, "notes": ["These values belong to the calculated collinear order, which may well not be the real one, and another order would have others.", "A mean splitting is over a k-mesh with points where symmetry allows no splitting, which in our tests made it typically 5% too low, and can hide most of a small one.", "The remaining notes are on the crystal's structure and ground state.", "r²SCAN+U+rVV10 can choose the wrong magnetic order, or give one to a crystal that really has none.", "A U can give moments to a compound with one d electron that really has none, as it does the metal SrVO₃, and VO₂, whose ions really pair."], "caution": "Some of these results are doubtful; see the notes after them.", "values": {"is_altermagnet": true, "largest_spin_moment_within_a_sphere_μB": 0.73, "wave_type": "d", "mean_splitting_in_the_top_1_eV_of_filled_states_eV": 0.003, "mean_splitting_in_the_bottom_1_eV_of_empty_states_eV": 0.014, "largest_splitting_in_those_filled_states_eV": 0.012, "is_clearly_below_other_sorts_of_order": false, "best_other_order_less_best_altermagnet_meV_per_magnetic_atom": 0.0}, "structure": {"cell": {"a": 14.178, "b": 4.8, "c": 9.439, "beta": 103.13}, "sites": [["V", "8f", 0.1822, 0.1976, 0.1195], ["O", "4e", 0, 0.795, 0.25], ["O", "8f", 0.0956, 0.3474, 0.1704], ["O", "8f", 0.1031, 0.0642, 0.4743], ["H", "8f", 0.0433, 0.3326, 0.7141], ["H", "8f", 0.0633, -0.0187, 0.383], ["H", "8f", 0.1332, 0.2382, 0.4536], ["F", "8f", 0.1983, 0.4562, 0.9672], ["F", "8f", 0.2085, 0.1252, 0.7446]], "relaxed_in": "r²SCAN+U+rVV10 (U = 1 eV on V)", "starting_structure": "a measured one from the Crystallography Open Database"}, "ground_state": {"method": "r²SCAN+U+rVV10", "program": "dft", "energy_above_hull_meV_per_atom": 0, "magnetic_order": "antiferromagnetic"}, "notes_on_the_results": {"notes": ["In the calculated order, spins are parallel out to 3.32 Å, and opposed in all of the V–V pairs at 3.66 Å and in none at 4.80 Å. The real crystal's pattern can be another.", "It is an altermagnet, of d-wave type. No translation or inversion takes one spin's atoms to the other's, but a twofold rotation does. So the two spins' bands are split, with a sign that changes across two surfaces through Γ. Of the orders that were searched, the best that isn't an altermagnet lies within 0.5 meV per V of it, which is too close to rank. That compares the best order of each sort on the structure and k-points of the search's rougher runs, and so leaves out what each gains by relaxing. An order that alternates from cell to cell is no altermagnet. For each of the 5 distinct ways to double the cell, the one that is most like this order was also run, with no atom moved from this order's own relaxed structure. The lowest of those, which alternates across the (100) planes, lies within 0.5 meV per V of it, which is too close to rank. The energy that is given for the best other order counts the lowest of the doubled cells too.", "The splittings leave out spin–orbit coupling, and are between each band and the same band of the other spin at its k-point. The largest splitting found in the top 1 eV of the filled states is 0.012 eV, between −0.03 and −0.02 eV from the valence top, at the zone-boundary point k = (0.5, 0.5, 0). Bands are paired in order of energy, which understates a splitting where they cross. Here k is in the reciprocal axes of the conventional cell.", "The remaining notes are on the crystal's structure and ground state.", "Its volume ends 6% smaller than in the measured structure from which it began. The calculation leaves out thermal and zero-point expansion."]}, "run_times": {"this_property": ["r²SCAN+U+rVV10 single point, 6 runs (spin-polarised): from 23 s to 55 s (both of those: 68 atoms, 36 k-points) on 16 vCPUs (AMD EPYC), summing to 3.8 min."]}}